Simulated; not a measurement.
{"material": "amorphous SiO₂/largely crystalline HfO₂ with an oxide layer of 50% Al and 50% Ho, at 10.9×10¹⁴ cations/cm²", "family": "thinner and thicker dipole layers between amorphous silica and largely crystalline hafnia", "design": {"dopant": "Al", "codopant": "Ho", "share": 50, "cations": 12}, "added_cations_1e14_per_cm2": {"Al": 5.44, "Ho": 5.44}, "method": "Learned potentials made this structure. NEP89 quenched the two films, and PET-MAD relaxed them, and then, with every mass set to 25 u, melted the middle of the stack at 5000 K, held it at 3200 K for 4.5 ps, cooled it to 1400 K in 9 ps and then to 100 K, and relaxed it. r²SCAN in our DFT code at 500 eV (PAW, Γ point, dipole correction) then relaxed it for up to 12 steps, towards 0.12 eV/Å. Atoms tagged 0 stayed where the potentials put them, and those tagged 2 moved as one body. The undoped stacks' and crystalline oxides' values were calculated beforehand in our DFT code, with the same PAW files. A threshold shift is the vacuum step of a blank, which is the same stack with a layer of HfO₂, less this stack's. The learned potential is poor for open 4f shells, so it melted Y in place of Ho, and only the DFT relaxation tells the two apart. There Ho is trivalent, with its 4f electrons held in the core, so their levels are left out of the gap. The blank's layer has as many cations as this one. What HSE06 adds to the blank is taken from a blank with eight. No cell was tested for whether bonds still join the silica to the hafnia.", "check_against_measurements": "At this dose the method failed its check. With La, Al and Y, mean shifts from the blank were 0.37 V off, where predicting no shift gives 0.29, though the three came out in the measured order. From the stack with no layer, which wasn't the check's zero, they were 0.20 V off. The measured values were interpolated or scaled from other doses, and the other elements and quantities are unchecked at this one. Measured with Al alone, in other stacks: +40 mV for each 10¹⁴/cm² (Suarez-Segovia et al., IEEE Electron Device Letters), and +0.12 V for 0.56 nm of its oxide (Zheng et al., IEEE Transactions on Electron Devices, 2022). No measured shift was compared for Ho.", "limits": "There is no silicon channel, gate metal or fixed charge, and the layer was put at the interface by hand. The potentials have no explicit long-range electrostatics. PET-MAD's energies favour large dipoles more than r²SCAN's do, so it probably exaggerates differences between layers. The slab's free faces can set its gap. The melt's height is fixed by an assumed volume for each oxide, which the added thickness mostly repeats.", "note": "This is one small glass. Its step scatters from glass to glass by 0.6 to 1.2 V, depending on the layer, so only the mean of many is a prediction. A state's shares are as our DFT code divides it among the atoms, and another division would give other shares.", "caution": "Some of these results are doubtful; see the notes after them.", "zero_of_the_shifts": "The blank only adds HfO₂ to HfO₂, which should shift nothing, yet its vacuum step lies 0.41 ± 0.05 V from that of the stack with no layer, for an unknown cause. So the zero of these shifts is unsure by about that much, and those from the blank were mostly more negative than the measured ones. This layer's mean shift is negative from the blank and positive from the stack with no layer, so the calculation doesn't show which way it moves a threshold.", "threshold_shift_of_all_cells_V": {"mean": -0.282, "standard_error": 0.087, "cells": 128, "mean_from_the_stack_with_no_layer": 0.128}, "r2SCAN": {"vacuum_step_hafnia_less_silica_eV": -1.819, "slab_gap_eV": 4.256, "highest_filled_state_shares": {"Si": 0.0, "O": 0.95, "Hf": 0.01, "Ho": 0.02, "Al": 0.02}, "lowest_empty_state_shares": {"Si": 0.0, "O": 0.4, "Hf": 0.6, "Ho": 0.0, "Al": 0.0}, "threshold_shift_V": -0.094, "largest_force_left_eV_per_angstrom": 0.458, "dopants": {"Al": {"effective_coordination_number": 4.18, "oxygen_bond_angstrom": 1.793, "share_of_its_oxygens_on_Si": 0.27, "share_of_its_oxygens_on_Hf": 0.36}, "Ho": {"effective_coordination_number": 5.28, "oxygen_bond_angstrom": 2.248, "share_of_its_oxygens_on_Si": 0.25, "share_of_its_oxygens_on_Hf": 0.42}}, "Si_O_Si_bridges": 44, "oxygens_on_one_Si": 8, "O_O_bonds": 0}, "structure_from_the_learned_potentials": {"cell_angstrom": [10.5, 10.5, 30.0], "elements": "Si O Si O O O O O O Si O O O O Si Si O Si O Si O O O O Si O Si Si O O Si O O Si Si Si O O O Si O Si O O O Si Si Si Si O O O O O O O O O O O Si Si O O Si O O Si O O O O O O O Hf Hf O O Hf O O O Hf O O Hf O Hf O O Hf O Hf O O Hf Hf O O Hf O O Hf O O O O Hf Hf Hf O O O O O Hf O Hf O O O O O O O O Hf Hf O O O Hf Hf Hf O O O O O O Hf Hf O Ho Ho O O O O O O O O O Al O Al Ho Al Al Al O O O O Ho Al O O Ho O O Ho", "tags": "000101000011010100011110011110011111011001010010000110010001110111100011112121111121212121212111112212112121222211122122222112111221221212221222111111111111111111111111111111", "positions_angstrom": [[9.522, 5.212, 6.426], [1.116, 10.161, 7.636], [8.882, 2.516, 6.419], [1.967, 9.749, 11.712], [2.77, 6.05, 5.593], [8.223, 3.178, 12.388], [8.828, 3.955, 5.642], [6.67, 3.954, 8.992], [2.35, 8.626, 5.711], [1.227, 9.735, 6.047], [1.022, 2.962, 14.217], [9.616, 5.474, 12.434], [7.623, 1.512, 6.152], [4.476, 8.267, 10.09], [9.323, 7.994, 6.365], [3.376, 4.426, 9.16], [2.025, 3.406, 5.331], [4.542, 7.228, 8.876], [2.175, 1.933, 7.382], [2.981, 0.328, 11.044], [8.252, 0.973, 10.919], [0.768, 1.793, 9.556], [4.237, 2.865, 14.357], [5.944, 7.46, 8.058], [6.15, 8.318, 6.678], [4.513, 10.484, 11.419], [0.564, 1.693, 15.091], [10.064, 8.021, 9.475], [2.861, 0.284, 9.424], [8.635, 5.38, 7.793], [1.447, 2.0, 5.924], [6.791, 9.463, 10.342], [6.106, 2.341, 10.939], [9.273, 7.002, 12.009], [9.399, 4.036, 11.691], [1.432, 2.757, 10.714], [1.71, 0.561, 5.203], [4.235, 3.09, 9.38], [8.128, 7.579, 12.969], [3.375, 7.465, 6.162], [9.518, 6.581, 5.583], [7.317, 1.898, 11.919], [7.717, 8.217, 6.258], [4.251, 5.75, 9.511], [3.365, 7.484, 7.787], [2.111, 4.739, 6.307], [1.456, 8.21, 11.687], [8.258, 4.146, 8.769], [6.875, 0.624, 7.318], [3.033, 4.495, 7.602], [9.944, 7.774, 7.872], [10.432, 8.127, 12.435], [0.264, 3.208, 11.698], [5.924, 9.937, 6.77], [8.842, 2.826, 8.017], [9.539, 9.487, 9.929], [4.935, 7.755, 5.706], [0.576, 4.932, 6.805], [10.242, 9.147, 5.677], [1.062, 7.827, 10.121], [8.123, 10.255, 9.829], [5.769, 2.688, 9.41], [5.98, 1.523, 8.31], [9.097, 7.05, 10.396], [5.383, 9.129, 11.123], [8.992, 4.322, 10.166], [7.132, 8.944, 14.926], [1.67, 0.915, 8.534], [10.326, 1.927, 6.047], [8.086, 10.448, 8.163], [2.075, 4.129, 10.092], [2.324, 7.263, 12.617], [10.128, 9.077, 19.348], [9.902, 3.888, 18.952], [1.463, 4.686, 24.792], [0.093, 7.962, 17.359], [8.468, 6.131, 23.262], [10.46, 1.184, 18.887], [7.902, 0.473, 16.668], [10.349, 7.567, 20.734], [1.445, 1.005, 21.08], [2.955, 8.658, 18.727], [6.711, 2.295, 22.786], [10.146, 2.497, 20.597], [1.456, 2.242, 24.729], [3.948, 3.651, 19.529], [3.212, 3.538, 24.368], [5.614, 9.062, 17.267], [6.713, 3.545, 24.372], [1.452, 3.522, 20.512], [4.966, 9.936, 24.789], [3.153, 2.213, 20.538], [10.21, 7.538, 22.771], [3.216, 7.693, 20.671], [7.483, 9.423, 19.826], [1.354, 6.28, 21.087], [8.58, 10.372, 18.535], [1.413, 10.131, 19.423], [6.716, 10.265, 22.975], [8.469, 9.943, 24.786], [6.931, 2.306, 20.644], [3.216, 5.009, 22.977], [2.922, 4.911, 15.118], [6.525, 7.997, 20.719], [10.212, 10.264, 22.965], [3.096, 6.197, 19.225], [3.211, 2.288, 22.781], [6.552, 4.052, 19.618], [4.966, 0.879, 23.266], [10.216, 8.792, 24.355], [1.464, 0.876, 23.254], [10.205, 2.292, 22.775], [10.135, 6.462, 18.993], [2.638, 1.144, 18.672], [8.488, 6.621, 21.081], [8.464, 2.25, 24.738], [4.966, 6.127, 23.265], [8.527, 3.702, 20.993], [3.217, 8.79, 24.359], [6.726, 7.543, 22.78], [3.219, 7.536, 22.776], [3.218, 10.261, 22.968], [4.96, 4.688, 24.797], [4.792, 8.871, 20.776], [8.659, 8.521, 17.269], [1.465, 7.495, 24.724], [5.021, 1.476, 21.039], [1.263, 4.95, 18.974], [8.339, 5.172, 19.458], [8.476, 7.499, 24.737], [6.715, 5.015, 22.983], [1.548, 8.828, 20.973], [8.464, 0.883, 23.26], [1.465, 6.122, 23.258], [4.995, 5.28, 19.322], [4.959, 2.245, 24.742], [8.569, 1.117, 21.158], [4.971, 7.496, 24.735], [8.465, 4.693, 24.793], [10.215, 5.009, 22.972], [0.047, 7.742, 15.352], [6.721, 8.793, 24.364], [10.211, 3.539, 24.364], [1.467, 9.936, 24.779], [8.168, 2.861, 16.997], [9.299, 9.172, 14.369], [6.542, 3.052, 15.586], [4.926, 6.286, 21.114], [7.638, 1.721, 18.84], [2.076, 1.524, 15.938], [10.226, 2.165, 16.426], [1.085, 9.703, 17.333], [5.133, 0.523, 15.564], [6.674, 6.701, 19.175], [7.872, 5.095, 17.445], [6.546, 7.754, 13.741], [1.539, 6.46, 17.275], [2.611, 3.197, 14.867], [5.103, 4.74, 15.466], [5.66, 1.869, 14.57], [6.49, 10.073, 16.131], [3.201, 7.106, 17.585], [4.756, 6.004, 17.358], [6.696, 1.279, 13.26], [3.239, 8.031, 16.022], [5.557, 8.328, 12.482], [6.823, 7.211, 16.958], [1.208, 1.992, 17.603], [2.52, 1.827, 11.506], [6.153, 6.453, 14.824], [1.989, 6.812, 14.72], [10.445, 0.433, 14.368], [1.764, 3.643, 17.658], [3.505, 10.04, 16.837]]}, "structure_after_r2SCAN": {"cell_angstrom": [10.5, 10.5, 30.0], "elements": "Si O Si O O O O O O Si O O O O Si Si O Si O Si O O O O Si O Si Si O O Si O O Si Si Si O O O Si O Si O O O Si Si Si Si O O O O O O O O O O O Si Si O O Si O O Si O O O O O O O Hf Hf O O Hf O O O Hf O O Hf O Hf O O Hf O Hf O O Hf Hf O O Hf O O Hf O O O O Hf Hf Hf O O O O O Hf O Hf O O O O O O O O Hf Hf O O O Hf Hf Hf O O O O O O Hf Hf O Ho Ho O O O O O O O O O Al O Al Ho Al Al Al O O O O Ho Al O O Ho O O Ho", "tags": "000101000011010100011110011110011111011001010010000110010001110111100011112121111121212121212111112212112121222211122122222112111221221212221222111111111111111111111111111111", "positions_angstrom": [[9.522, 5.212, 6.426], [1.116, 10.161, 7.636], [8.882, 2.516, 6.419], [2.086, 9.703, 11.673], [2.77, 6.05, 5.593], [8.25, 3.116, 12.389], [8.828, 3.955, 5.642], [6.67, 3.954, 8.992], [2.35, 8.626, 5.711], [1.227, 9.735, 6.047], [1.325, 2.676, 14.139], [9.686, 5.384, 12.428], [7.623, 1.512, 6.152], [4.505, 8.294, 10.063], [9.323, 7.994, 6.365], [3.373, 4.426, 9.164], [2.025, 3.406, 5.331], [4.542, 7.228, 8.876], [2.175, 1.933, 7.382], [3.059, 0.312, 11.005], [8.328, 1.015, 10.791], [0.779, 1.777, 9.568], [4.384, 2.535, 14.42], [5.944, 7.46, 8.058], [6.15, 8.318, 6.678], [4.591, 10.473, 11.4], [0.849, 1.291, 14.813], [10.169, 8.021, 9.445], [2.9, 0.294, 9.388], [8.635, 5.38, 7.793], [1.447, 2.0, 5.924], [6.859, 9.455, 10.334], [6.143, 2.325, 10.931], [9.499, 6.918, 11.941], [9.432, 3.96, 11.679], [1.469, 2.722, 10.728], [1.71, 0.561, 5.203], [4.248, 3.102, 9.391], [8.364, 7.602, 12.832], [3.375, 7.465, 6.162], [9.518, 6.581, 5.583], [7.383, 1.831, 11.847], [7.717, 8.217, 6.258], [4.24, 5.757, 9.519], [3.365, 7.484, 7.787], [2.111, 4.739, 6.307], [1.667, 8.145, 11.538], [8.258, 4.146, 8.769], [6.875, 0.624, 7.318], [3.033, 4.495, 7.602], [9.944, 7.774, 7.872], [10.725, 7.926, 12.377], [0.297, 3.134, 11.729], [5.924, 9.937, 6.77], [8.842, 2.826, 8.017], [9.588, 9.452, 9.933], [4.935, 7.755, 5.706], [0.576, 4.932, 6.805], [10.242, 9.147, 5.677], [1.205, 7.869, 9.976], [8.186, 10.23, 9.801], [5.776, 2.686, 9.409], [5.98, 1.523, 8.31], [9.299, 6.958, 10.341], [5.451, 9.116, 11.094], [9.006, 4.268, 10.168], [7.337, 8.598, 14.841], [1.67, 0.915, 8.534], [10.326, 1.927, 6.047], [8.086, 10.448, 8.163], [2.075, 4.112, 10.102], [2.658, 7.156, 12.282], [10.568, 8.67, 19.05], [10.423, 3.489, 18.551], [1.968, 4.303, 24.42], [0.55, 7.546, 17.056], [8.973, 5.748, 22.89], [10.918, 0.784, 18.59], [8.268, 0.057, 16.351], [10.847, 7.141, 20.386], [1.945, 0.632, 20.736], [3.329, 8.255, 18.406], [7.216, 1.912, 22.414], [10.652, 2.133, 20.247], [1.961, 1.859, 24.357], [4.444, 3.231, 19.049], [3.716, 3.155, 23.996], [5.949, 8.64, 17.114], [7.218, 3.162, 24.0], [1.986, 3.115, 20.007], [5.471, 9.553, 24.416], [3.663, 1.816, 20.116], [10.714, 7.155, 22.399], [3.686, 7.284, 20.302], [7.953, 9.052, 19.448], [1.866, 5.879, 20.729], [9.06, 10.02, 18.193], [1.848, 9.724, 19.139], [7.221, 9.882, 22.603], [8.974, 9.56, 24.414], [7.425, 1.933, 20.278], [3.721, 4.626, 22.604], [3.258, 4.76, 14.804], [7.007, 7.607, 20.334], [10.717, 9.881, 22.593], [3.576, 5.789, 18.845], [3.716, 1.905, 22.409], [7.038, 3.676, 19.285], [5.471, 0.496, 22.894], [10.721, 8.408, 23.982], [1.968, 0.493, 22.882], [10.709, 1.909, 22.403], [10.629, 6.044, 18.632], [3.063, 0.744, 18.328], [8.978, 6.23, 20.71], [8.969, 1.867, 24.366], [5.471, 5.744, 22.893], [9.045, 3.33, 20.613], [3.722, 8.407, 23.987], [7.231, 7.16, 22.408], [3.724, 7.153, 22.404], [3.723, 9.878, 22.596], [5.465, 4.305, 24.424], [5.273, 8.455, 20.407], [9.135, 8.174, 16.848], [1.97, 7.112, 24.352], [5.526, 1.107, 20.66], [1.751, 4.512, 18.445], [8.828, 4.792, 19.08], [8.98, 7.116, 24.365], [7.22, 4.632, 22.611], [2.022, 8.422, 20.672], [8.968, 0.5, 22.888], [1.97, 5.739, 22.886], [5.479, 4.891, 18.938], [5.464, 1.862, 24.37], [9.076, 0.744, 20.778], [5.476, 7.112, 24.363], [8.97, 4.31, 24.421], [10.719, 4.626, 22.6], [0.449, 7.37, 15.093], [7.226, 8.41, 23.992], [10.716, 3.156, 23.992], [1.972, 9.553, 24.407], [8.507, 2.522, 16.631], [9.532, 8.884, 14.464], [6.792, 2.776, 15.403], [5.408, 5.874, 20.735], [8.122, 1.362, 18.473], [2.304, 0.934, 15.666], [10.527, 1.714, 16.195], [1.464, 9.316, 17.042], [5.422, 0.209, 15.492], [7.162, 6.312, 18.797], [8.356, 4.721, 17.098], [6.756, 7.584, 13.533], [2.007, 6.046, 16.943], [2.802, 3.041, 14.988], [5.409, 4.47, 15.086], [5.834, 1.575, 14.499], [6.751, 9.735, 16.022], [3.663, 6.74, 17.212], [5.218, 5.657, 16.99], [6.812, 1.077, 13.127], [3.612, 7.71, 15.692], [5.674, 8.249, 12.411], [7.195, 6.879, 16.592], [1.567, 1.536, 17.267], [2.588, 1.801, 11.477], [6.512, 6.149, 14.48], [2.351, 6.608, 14.318], [10.618, 0.136, 14.022], [2.23, 3.204, 17.008], [3.776, 9.694, 16.548]]}, "notes_on_the_results": {"known_limit": "Where our DFT code holds a lanthanide's 4f shell in the core, it uses pslibrary's PAW files with an added f projector. That projector was set by agreement with VASP, so a repeat in VASP isn't wholly independent. "}, "run_times": ["melt and quench of 2 cells with the learned potential PET-MAD, 64 runs (174 atoms): 2,247 to 5,195 s each on 4 vCPUs (AMD EPYC, Intel Xeon).", "r²SCAN relaxation in our DFT code, 128 runs (174 atoms): 154 to 872 s each on 16 vCPUs (AMD EPYC, Intel Xeon).", "HSE06 single point in our DFT code, 4 runs (174 atoms): 819 to 1,365 s each on 16 vCPUs (AMD EPYC, Intel Xeon)."]}